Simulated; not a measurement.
{"formula": "La6BiSe5", "space_group": "C2/m", "property": "orbital make-up of the electronic states", "method": {"name": "r²SCAN+rVV10, with Löwdin's projections of the states", "program": "our DFT code", "known_error": "In our tests on 61 crystals, our DFT code and VASP agreed within 0.05 eV on a centre and 1 point on a share nine times in ten, but another choice of orbitals often changes a share by 10 to 60% of itself, and typically moves a centre by 0.1 eV, or by 0.3 for an early metal's d and 0.7 for a metal's p."}, "notes": ["Our DFT code projects the states on free atoms' orbitals, made orthogonal by Löwdin's method, and our own script averages over energy, so counts and shares are approximate.", "A shell's centre is the mean energy of the middle 80% of its filled states, over all its element's atoms, and its marks are the means around their 10% and 90% points. Its count includes its share of the bonds, so a formally empty shell has one too.", "Energies are from the Fermi level, and states are counted down to −12 eV, or −17 for La 5d, Bi 6s, Bi 6p and Se 4p. A shell may have gaps between its marks, so its centre is a mean and needn't be a level. Weight in a distant band can pull a mark far out, and the centre too.", "Densities of states are of both spins, and are converged to about 5%, except beside narrow peaks and in dips. Those at the Fermi level are averaged over about 0.1 eV, so beside a steep edge they take in its tail.", "The rest of the states lies in shells that aren't named, such as most elements' outer s, or in no orbital, as between the atoms. Most metals' empty p shells aren't projected on, so their neighbours' counts and shares take in part of that weight.", "The d shell of La is wide enough to take in part of the neighbours' states, so its weight in the filled states and at the Fermi level can be too high.", "The f shell of La is empty in the free atom, so its count is mixed in from other states, and its weight in the filled states and at the Fermi level depends much on the projection.", "These states are calculated without spin–orbit coupling, which would split Bi 6p and Se 4p."], "structure": {"cell": {"a": 7.56, "b": 13.114, "c": 7.568, "beta": 109.6}, "sites": [["La", "4i", 0.2592, 0, 0.7427], ["La", "8j", 0.2409, 0.3275, 0.7396], ["Bi", "2a", 0, 0, 0], ["Se", "2d", 0, 0.5, 0.5], ["Se", "4g", 0, 0.3324, 0], ["Se", "4h", 0, 0.1612, 0.5]], "relaxed_in": "r²SCAN+rVV10", "starting_structure": "a calculated one from the Alexandria database"}, "values": {"filled_shells": {"La 5d": {"electrons_per_atom": 2.1, "centre_eV": null, "lower_mark_eV": null, "upper_mark_eV": -0.3}, "La 4f": {"electrons_per_atom": 0.2, "centre_eV": -2.17, "lower_mark_eV": -4.6, "upper_mark_eV": -0.1}, "Bi 6s": {"electrons_per_atom": 1.5, "centre_eV": -11.0, "lower_mark_eV": -11.0, "upper_mark_eV": -11.0}, "Bi 6p": {"electrons_per_atom": 3.6, "centre_eV": -2.38, "lower_mark_eV": -3.5, "upper_mark_eV": -2.0}, "Se 4p": {"electrons_per_atom": 4.5, "centre_eV": -4.41, "lower_mark_eV": -5.2, "upper_mark_eV": -3.7}}, "states_at_the_fermi_level_per_eV_per_atom": 0.52, "mean_states_per_eV_per_atom_in_ranges_from_the_fermi_level": {"−1.5 to 0 eV": 0.28, "−0.3 to 0 eV": 0.46, "0 to 0.3 eV": 0.6, "0 to 1.5 eV": 1.41}, "shares_at_the_fermi_level_percent": {"La 5d": 71, "La 4f": 17, "Se 4p": 4, "Bi 6p": 2, "the rest": 5}, "states_at_the_fermi_level_per_eV_per_atom_of_its_element": {"La 5d": 0.74, "La 4f": 0.17, "Bi 6s": 0.002, "Bi 6p": 0.13, "Se 4p": 0.055}}, "ground_state": {"method": "r²SCAN+rVV10", "program": "our DFT code", "energy_above_hull_meV_per_atom": 19, "magnetic_order": "none"}, "notes_on_the_results": {"notes": ["Part of La 5d lies far down, among the s bands, which pull its lower mark down to −8.9 eV, and can pull its centre too, which comes out at −3.14 eV, so neither is given as a value.", "Within 1.5 eV of the Fermi level the density of states, per eV and atom and averaged over about 0.1 eV, is highest (6.73) at the upper end of that range. Within 1.5 eV of the Fermi level it is lowest (0.043) at the lower end of that range."]}, "run_times": {"this_property": ["Our DFT code, r²SCAN+rVV10 single point with density of states (12 atoms, 180 k-points, 1,089-point k-mesh for the density of states): 74 s on 16 vCPUs (AMD EPYC)."]}}